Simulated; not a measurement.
{"formula": "Mg6ZnVO8", "space_group": "P4/mmm", "property": "band gap", "method": {"name": "HSE06, without phonons or spin–orbit coupling", "program": "dft", "known_error": "In our tests on seven magnetic oxides of Ti or V, HSE06's gap was 0.9 to 2.2 eV wider than the measured one."}, "notes": ["HSE06 can hold up moments and open a false gap in a compound that is really a metal, as many with one d electron or a mixed valence are.", "The remaining notes are on the crystal's structure and ground state.", "r²SCAN+U can choose the wrong magnetic order, or give one to a crystal that really has none."], "structure": {"cell": {"a": 4.236, "c": 8.457}, "sites": [["Mg", "1a", 0, 0, 0], ["Mg", "1c", 0.5, 0.5, 0], ["Mg", "4i", 0, 0.5, 0.2493], ["Zn", "1b", 0, 0, 0.5], ["V", "1d", 0.5, 0.5, 0.5], ["O", "2e", 0, 0.5, 0.5], ["O", "2f", 0, 0.5, 0], ["O", "2g", 0, 0, 0.2476], ["O", "2h", 0.5, 0.5, 0.2452]], "relaxed_in": "r²SCAN+U (U = 1 eV on V)", "starting_structure": "a calculated one from the Materials Project"}, "values": {"band_gap_eV": 2.26, "gap_type": null, "least_direct_gap_eV": null, "sizes_of_the_largest_moments_within_atomic_spheres_μB": {"V": 2.21}}, "ground_state": {"method": "r²SCAN+U", "program": "dft", "energy_above_hull_meV_per_atom": 54, "band_gap_eV": 1.47, "magnetic_order": "antiferromagnetic"}, "notes_on_the_results": {"notes": ["Whether the gap is direct is left open, since the calculated cell, of 32 atoms, is nearly 16 copies of a smaller one, whose bands it folds together."]}, "run_times": {"this_property": ["HSE06 single point (32 atoms, 32 k-points, spin-polarised): 71 s on 16 vCPUs (AMD EPYC)."]}}